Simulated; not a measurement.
{"formula": "RbSn2Br5", "space_group": "I4/mcm", "property": "formation and cohesive energy", "units": {"formation energy": "eV per atom", "cohesive energy": "eV per atom"}, "notes": ["These energies are for 0 K, without zero-point motion, and without spin–orbit coupling unless their method names it.", "The starting structure is a calculated one from the Materials Project, with 16 atoms in the primitive cell.", "A method without structure_from relaxed the crystal itself. Its time sums all of its runs on this crystal, with any search of magnetic orders. A method with structure_from starts from that ground state, whose runs its time leaves out, and so does one with relaxed_again_from, which then relaxes the crystal by its own method. Runs on elements and free atoms, which many crystals share, are mostly left out too. Machines differ, so like runs' times can differ severalfold. K-points are counted before symmetry."], "calculated": {"the local density approximation": [{"method": "LDA", "program": "our DFT code", "notes": ["Its PAW files were made for PBE, and in tests two programs' LDA formation energies typically differed by 0.01 eV per atom, and by 0.02 in oxides."], "values": {"formation energy": -1.042}, "vCPU_hours": 0.094, "longest_run": "Our DFT code, LDA single point with band energies (16 atoms, 3×3×3 k-mesh, bands at 26 k-points): 22 s on 4 vCPUs (Intel Xeon)"}], "GGAs": [{"method": "AM05", "program": "VASP 6.6.1", "values": {"formation energy": -1.014}}, {"method": "BLYP", "program": "our DFT code", "values": {"formation energy": -1.079}, "vCPU_hours": 0.18, "longest_run": "Our DFT code, BLYP single point with band energies (16 atoms, 16 k-points, bands at 33 k-points): 46 s on 4 vCPUs (Intel Xeon)"}, {"method": "PBE", "program": "VASP 6.6.1", "values": {"formation energy": -1.051}}, {"method": "PBE", "program": "our DFT code", "values": {"formation energy": -1.052}, "vCPU_hours": 0.13, "longest_run": "Our DFT code, PBE relaxation (16 atoms, 16 k-points, 3 steps): 21 s on 4 vCPUs (Intel Xeon)"}, {"method": "PBEsol", "program": "our DFT code", "values": {"formation energy": -1.037}, "vCPU_hours": 0.14, "longest_run": "Our DFT code, PBEsol relaxation (16 atoms, 16 k-points, 6 steps): 35 s on 4 vCPUs (Intel Xeon)"}, {"method": "PBEsol", "program": "VASP 6.6.1", "values": {"formation energy": -1.036}}, {"method": "revPBE", "program": "our DFT code", "values": {"formation energy": -1.035}, "vCPU_hours": 0.18, "longest_run": "Our DFT code, revPBE single point with band energies (16 atoms, 16 k-points, bands at 15 k-points): 41 s on 4 vCPUs (Intel Xeon)"}, {"method": "RPBE", "program": "our DFT code", "values": {"formation energy": -1.038}, "vCPU_hours": 0.17, "longest_run": "Our DFT code, RPBE single point with band energies (16 atoms, 16 k-points, bands at 36 k-points): 49 s on 4 vCPUs (Intel Xeon)"}], "GGAs with dispersion forces": [{"method": "BEEF-vdW", "program": "VASP 6.6.1", "values": {"formation energy": -1.111}}, {"method": "optB86b-vdW", "program": "VASP 6.6.1", "values": {"formation energy": -1.093}}, {"method": "optB88-vdW", "program": "VASP 6.6.1", "values": {"formation energy": -1.12}}, {"method": "PBE+D3", "program": "our DFT code", "values": {"formation energy": -1.075}, "vCPU_hours": 0.1, "longest_run": "Our DFT code, PBE+D3 single point (16 atoms, 75 k-points): 21 s on 4 vCPUs (Intel Xeon)"}, {"method": "rev-vdW-DF2", "program": "VASP 6.6.1", "values": {"formation energy": -1.091}}, {"method": "revPBE+D3", "program": "our DFT code", "values": {"formation energy": -1.083}, "vCPU_hours": 0.092, "longest_run": "Our DFT code, revPBE+D3 relaxation (16 atoms, 16 k-points, 7 steps): 19 s on 4 vCPUs (Intel Xeon)"}, {"method": "rVV10", "program": "VASP 6.6.1", "values": {"formation energy": -1.091}}, {"method": "vdW-DF-cx", "program": "VASP 6.6.1", "values": {"formation energy": -1.073}}, {"method": "vdW-DF2", "program": "VASP 6.6.1", "values": {"formation energy": -1.147}}, {"method": "vdW-DF3-opt2", "program": "VASP 6.6.1", "values": {"formation energy": -1.086}}], "meta-GGAs": [{"method": "LAK", "program": "VASP 6.6.1", "values": {"formation energy": -1.16}}, {"method": "MS2", "program": "VASP 6.6.1", "values": {"formation energy": -1.043}}, {"method": "r²SCAN", "program": "our DFT code", "values": {"formation energy": -1.156, "cohesive energy": 2.9}, "vCPU_hours": 0.13, "longest_run": "Our DFT code, r²SCAN relaxation (16 atoms, 16 k-points, 4 steps): 19 s on 4 vCPUs (Intel Xeon)"}, {"method": "r²SCAN", "program": "VASP 6.6.1", "values": {"formation energy": -1.163, "cohesive energy": 2.89}}, {"method": "r²SCAN", "program": "ABINIT 10.8.3", "values": {"formation energy": -1.157}}, {"method": "r²SCAN+D3", "program": "our DFT code", "values": {"formation energy": -1.164}, "vCPU_hours": 0.18, "longest_run": "Our DFT code, r²SCAN+D3 relaxation (16 atoms, 16 k-points, 6 steps): 25 s on 4 vCPUs (Intel Xeon)"}, {"method": "r²SCAN+D4", "program": "our DFT code", "values": {"formation energy": -1.159}, "vCPU_hours": 0.098, "longest_run": "Our DFT code, r²SCAN+D4 relaxation (16 atoms, 16 k-points, 6 steps): 15 s on 4 vCPUs (AMD EPYC)"}, {"method": "r²SCAN+rVV10", "program": "our DFT code", "values": {"formation energy": -1.161, "cohesive energy": 3.06}, "vCPU_hours": 0.22, "longest_run": "Our DFT code, r²SCAN+rVV10 relaxation (16 atoms, 16 k-points, 7 steps): 22 s on 4 vCPUs (AMD EPYC)"}, {"method": "r²SCAN+rVV10, corrected for spin–orbit coupling", "program": "our DFT code", "structure_from": "r²SCAN+rVV10", "spin_orbit_shift_from": {"formation energy": "r²SCAN+rVV10+SOC in our DFT code"}, "values": {"formation energy": -1.152}, "vCPU_hours": 0.053, "longest_run": "Our DFT code, r²SCAN+rVV10+SOC single point with band energies (16 atoms, 16 k-points, bands at 11 k-points): 12 s on 16 vCPUs (AMD EPYC)"}, {"method": "r²SCAN, corrected for spin–orbit coupling", "program": "our DFT code", "structure_from": "r²SCAN", "spin_orbit_shift_from": {"formation energy": "r²SCAN+SOC in our DFT code"}, "values": {"formation energy": -1.147}, "vCPU_hours": 0.036, "longest_run": "Our DFT code, r²SCAN+SOC single point with band energies (16 atoms, 16 k-points, bands at 10 k-points): 8 s on 16 vCPUs (AMD EPYC)"}], "hybrid functionals": [{"method": "B3LYP", "program": "our DFT code", "values": {"formation energy": -1.145}, "vCPU_hours": 0.71, "longest_run": "Our DFT code, B3LYP relaxation (16 atoms, 16 k-points, 6 steps): 73 s on 16 vCPUs (AMD EPYC)"}, {"method": "HSE06", "program": "our DFT code", "values": {"formation energy": -1.107}, "vCPU_hours": 0.48, "longest_run": "Our DFT code, HSE06 relaxation (16 atoms, 16 k-points, 5 steps): 41 s on 16 vCPUs (AMD EPYC)"}, {"method": "HSE06", "program": "VASP 6.6.1", "values": {"formation energy": -1.109}}, {"method": "HSE06+D3", "program": "our DFT code", "values": {"formation energy": -1.149}, "vCPU_hours": 0.51, "longest_run": "Our DFT code, HSE06+D3 relaxation (16 atoms, 16 k-points, 5 steps): 45 s on 16 vCPUs (AMD EPYC)"}, {"method": "HSEsol", "program": "our DFT code", "values": {"formation energy": -1.109}, "vCPU_hours": 2.0, "longest_run": "Our DFT code, HSEsol relaxation (16 atoms, 16 k-points, 7 steps): 5.6 min on 16 vCPUs (AMD EPYC)"}, {"method": "PBE0", "program": "our DFT code", "values": {"formation energy": -1.115}, "vCPU_hours": 0.7, "longest_run": "Our DFT code, PBE0 relaxation (16 atoms, 16 k-points, 5 steps): 87 s on 16 vCPUs (Intel Xeon)"}, {"method": "r²SCAN0", "program": "our DFT code", "values": {"formation energy": -1.178}, "vCPU_hours": 0.54, "longest_run": "Our DFT code, r²SCAN0 single point with band energies (16 atoms, 16 k-points, bands at 1 k-point): 47 s on 16 vCPUs (Intel Xeon)"}, {"method": "r²SCANh", "program": "our DFT code", "values": {"formation energy": -1.168}, "vCPU_hours": 0.37, "longest_run": "Our DFT code, r²SCANh relaxation (16 atoms, 16 k-points, 3 steps): 39 s on 16 vCPUs (Intel Xeon)"}, {"method": "HSE06, corrected for spin–orbit coupling", "program": "our DFT code", "structure_from": "HSE06", "spin_orbit_shift_from": {"formation energy": "r²SCAN+SOC in our DFT code"}, "values": {"formation energy": -1.098}, "vCPU_hours": 0.56, "longest_run": "Our DFT code, HSE06+SOC single point with band energies (16 atoms, 2×2×2 k-mesh, bands at 1 k-point): 59 s on 32 vCPUs (AMD EPYC)"}]}, "without_a_value": [{"methods": ["SCAN in VASP"], "why": "Our set-up doesn't run it."}, {"methods": ["revTPSS in VASP"], "why": "Our set-up doesn't run it."}, {"methods": ["r²SCAN-L in VASP"], "why": "Our set-up doesn't run it."}, {"methods": ["OFR2 in VASP"], "why": "Our set-up doesn't run it."}]}